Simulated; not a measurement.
{"film": "Ru", "face": "Ru(10-15)", "precursor": "Ru(C6H6)(chd)", "co_reactants": ["HCOOH"], "abbreviations": {"chd": "1,3-cyclohexadiene, C6H8", "C6H6": "benzene, C6H6"}, "about": "A calculated cycle of thermal atomic layer deposition (ALD), in growth on one face of the film itself, so it says nothing of nucleation on another material. Its values are calculated, and use a measurement only where they say so. The precursor and the process may never have been tried, and volatility wasn't calculated. * marks an adsorbed species, (g) a gas and (s) a solid. Formulas show which atoms are joined, and no multiple bonds.", "caveat": "In rev-vdW-DF2's tests of this slab with Cl, CO and an adatom, a finer k-mesh than the energies' moved an energy of adsorption by up to 0.01 eV (0.6%), a wider cell (where the site was the same) by 0.01 eV (0.6%), and more held layers by 0.13 eV (7.0%), where the percentages are of those energies' mean size.", "series": ["Thermal ALD on Ru(10-15) with HCOOH, in which the metal's precursor changes", "Thermal ALD on Ru(10-15) from Ru(C6H6)(chd), in which the co-reactant changes", "Thermal ALD from Ru(C6H6)(chd) and HCOOH, in which the film or its face changes"], "conditions": "Ru(C6H6)(chd) at 10 Pa for 2 s, then HCOOH at 100 Pa for 10 s, each followed by 5 s in vacuum.", "method": {"slab": "The slab was cut from the crystal at rev-vdW-DF2's lattice (a = 2.711, c = 4.276 Å), and is 7.2 Å thick, with its lowest 50% of atoms held. It has narrow (0001) terraces, between steps of both close-packed sorts.", "dft": "Plane-wave PAW DFT in our DFT code. Each adsorbed fragment and each step was calculated alone on a slab about 11 to 14 Å wide. Learned potentials proposed poses and paths, and rev-vdW-DF2 gave the structures and the adsorbates' harmonic vibrations. r²SCAN+rVV10, optB88-vdW and RPBE are single points on those. optB88-vdW is close kin to rev-vdW-DF2, so their agreement shows little. RPBE has no dispersion, and can leave a molecule unbound on those structures, which acts as a false barrier to its landing, so its kinetics means little for bulky precursors.", "network": "The steps were listed by rule: the loss of each ligand, the scissions of small fragments, chosen transfers of H and of ligands, and the ways to volatile products. A step outside that list may be faster. A metal complex or silane that any of our cycles doses is taken only in the pose in which it lands, even where a step makes it on the face. Some have a form that is lower by 0.2 to about 2 eV, so such a step can be far too slow. A larger ligand breaks down only by the one or two routes that a rough search with the learned potential PET-MAD found easiest, and takes H in one order. That choice matters: for one Ru precursor, adding other cycles' carbon fragments cut the growth 7 to 600 times, and the precursor's own deposition thousands of times.", "rates": "Harmonic transition-state theory, on the adsorbates' own modes less a saddle's lowest, with those under 50 cm⁻¹ raised to that, and ideal gases with their full entropy. There's no tunnelling, and equivalent paths count once. Diffusion and a molecule's landing in its adsorbed state are assumed to have no barrier. An atom joins or leaves a solid, with no barrier, as a bare adatom. On a flat face a lone one usually lies well above the solid, so the last ligand may leave more easily at a real step or island. A metal atom can also do so with one of the face's O, as at a kink, and in a further run with one halogen. Either can give etching, which may or may not be real. Where DFT's layers of a compound film's own elements, or of Al or Zn, gather into islands, atoms also pass straight between those and the solids, which can speed etching as well as growth, though a step's values are a lone adatom's. Other atoms first have to leave theirs.", "simulation": "Our own mean-field rate equations, with 15 sites a nm² and nothing fitted to measurements, ran from the clean face for up to 100 cycles. Residues can go on building up for thousands, so even a growth that isn't marked as still changing may later fall, or stop. By-products never return, one with a metal, Si or B but no C or H leaves no faster than its vapour pressure in that functional allows (where it isn't also a reactant, and the calculated solids and 100 Pa of O2 can make it up; RPBE's is often many powers of ten above the others', and can give false etching), and the face keeps its structure. In a cycle, residues stay on top and block the face, and a solid that their chemical potentials favour is only noted. The precursor was also run by itself, on the steps that all its cycles on this face share, and once more with its metal's carbides, nitrides, oxides and phosphides free to grow and one atomic layer of the film within reach. Any carbon of its own can also become graphite, with no barrier, in a third such run, and in no other. In those three its own O, and its N except on a nitride, are crowded as its other fragments are. No other solid has a surface of its own, so the model can miss the growth of an oxide that ends a real window. The cycles ended sooner only where they repeated exactly, or were very slow to integrate. Any others are marked as still changing if their deposit varied by over 5% plus 0.005 atoms a nm² in the last 30, unless they swing. A swing's mean can depend on the time steps. Bare foreign adatoms that are under 1e-20 a site name no solid, unless the face also holds islands of them, or bare carbon chains.", "crowding": "A fragment's binding weakens as in DFT's layers of it, or of one with the same two or more atoms other than H, and steeply beyond the densest, which a small cell can make too sharp for a large ligand. Any other, and NH3, is raised by the layer's spreading pressure times its van der Waals footprint, and if it's volatile by at most its binding. Any attraction in DFT's layers is left out, unless single atoms gather into islands. A gas with a calculated vapour pressure counts as volatile above 1e-4 Pa, a sharp switch that can itself start or stop the growth. Only this cycle's own layers lend their curves, so another cycle on this face may crowd the same fragment differently. A molecule that may lie on top of the layer takes almost no room, so one that evaporates slowly can pile up past a layer. A metal complex's saddle is raised as its reactants are, and any other by the mean of its two sides. There are no hydrogen bonds between unlike species, so NH3 and H2O are hindered too much. In 5678 of our rev-vdW-DF2 calculations of a fragment or a saddle in a layer of another, made after this rule was chosen, the mean rise was 0.52 eV, and 0.80 eV by this rule, whose mean error was 0.50 eV (77% of the rises' mean size). 40% of those layers were of O, CO, Cl or F, and 75% on pure metals. A full layer can jam, since a step's products need their whole size in it, which can give a false lack of growth. Growth can be very sensitive to those sizes: making one residue 7% smaller cut one cycle's a hundredfold, and giving fragments that differ only in H their own sizes, in place of one, moved some onsets by over 200 K, in several functionals alike. The model also assumes that H crowds only H, that bare metal atoms crowd only each other, that a co-reactant's own O, N, halogen, Si, B, Al or Zn species crowd only each other (but for O beside a halide or oxide precursor), and that all the rest crowd each other. In DFT's layers those groups do crowd each other. The assumption stands in for a real layer's defects and for reactions on top of it, so the groups' amounts can add up to more than a real face holds. One further run has a single group. Where a layer was calculated in two cells, and its lone fragment binds more strongly in the wider one than in the narrower, that gain is left out, as is any smaller repulsion."}, "checks_against_measurements": ["This model missed our pass mark against published processes (70% of each outcome right, and temperatures within 50 K, better than guessing their median and 75% in order). So did an earlier version, whose cases guided its changes. It ran at its own doses, on flat faces, and is fitted to no case, but wasn't built blind to any. Growth counted, self-limited or not, at any temperature that the paper tried, unless one foreign solid stayed favoured. The figures are rev-vdW-DF2's. Its new cases are too few for a pass. Of 6 processes that grew the metal, it grew it in 3, but all of those are just old cases with one more dose. In 6 that grew an oxide or a nitride, it grew no metal, but nothing else either. For 7 precursors, its temperatures of decomposition were a mean 219 K from the published ones (42% of the absolute temperature; +162 K with its sign), or 120 K (23%; +40 K) if their carbon can become graphite, against 85 K for guessing their median. Many of the published ones are only upper bounds, and one is disputed. On the old cases, which are no test of the changes, it grew the metal in 19 of the 24 that did (RPBE in 4, and rev-vdW-DF2 in 2 if every adsorbate crowds every other), and wrongly in 3 of the 11 that didn't. It was off by 78 K (16%; +58 K) in 18 lowest reported temperatures of growth, against 47 K for guessing, and by 267 K (50%; +255 K) in 8 of decomposition, or 126 K (24%; +37 K) with graphite, against 86 K. Temperatures outside 50 to 650 °C count as those ends, and without graphite 9 of the 15 precursors didn't decompose below 650 °C. Most of the processes that grew the metal burn the ligands of Ru, Rh or Ir, and none confirms the model's growth from a chloride, or of a silicide or an aluminide.", "Against the tabulated enthalpies of 26 whole reactions of 12 precursors (halides, carbonyls and RuO₄), for each molecule of precursor, the mean absolute error was 1.57 eV (47% of the mean size) in rev-vdW-DF2, 1.59 (47%) in r²SCAN+rVV10, 1.94 (57%) in optB88-vdW and 1.76 (52%) in RPBE. Every one was too far uphill in every method, so the methods' spread doesn't show this error. VASP repeated three of them in all but RPBE, and was a further 0.05 to 0.36 eV uphill (2% to 13% of the error). In rev-vdW-DF2, 93 differences between them of over 0.3 eV (5.1 on average) were 15% off, and 95% had the right sign. So rev-vdW-DF2 missed our pass mark (0.5 eV and 15%). For 3 that burn two precursors' ligands, the mean absolute error was 5.53 eV (8.9% of the mean size) in rev-vdW-DF2, 4.46 (7.1%) in r²SCAN+rVV10, 5.67 (9.1%) in optB88-vdW and 4.88 (7.8%) in RPBE. So rev-vdW-DF2 missed our pass mark (the same).", "Against 15 barriers of small molecules on Ru, Rh, Ir and NiAl, derived from measurements (three are those of functionals that match molecular beams, one of them RPBE), the mean absolute error was 0.41 eV (46% of the mean size) in rev-vdW-DF2, 0.50 (55%) in r²SCAN+rVV10, 0.35 (39%) in optB88-vdW and 0.16 (18%) in RPBE. On average rev-vdW-DF2 put the 7 from the gas 0.56 eV (77%) too low, the 5 splittings on the surface 0.29 eV (31%) too low and the 3 recombinations 0.28 eV (22%) too high. In rev-vdW-DF2, 29 differences between them of over 0.2 eV (0.87 on average) were 58% off, and 86% had the right sign. So rev-vdW-DF2 missed our pass mark (0.2 eV and 25%, with differences under 50% off and 85% right in sign). RPBE met it. Trends between faces are barely tested. No measured case had a halogen, a precursor or a large ligand, or was on Mo or a silicide.", "Against 9 binding energies of H, O and small molecules on Ru, Rh and Ir, derived from measurements, the mean absolute error was 0.33 eV (29% of the mean size) in rev-vdW-DF2, 0.49 (43%) in r²SCAN+rVV10, 0.33 (29%) in optB88-vdW and 0.29 (25%) in RPBE. In rev-vdW-DF2, all of them were too strong. RPBE's error is mostly that of NH₃ and two alkanes, which it binds too weakly or not at all. In rev-vdW-DF2, 7 differences between them of over 0.2 eV (0.61 on average) were 25% off, and 100% had the right sign. So rev-vdW-DF2 missed our pass mark (0.2 eV and 25%, with differences under 50% off and 85% right in sign). Trends between faces are barely tested. No measured case had a halogen, a precursor or a large ligand, or was on Mo or a compound."], "this_network": {"fragments": 59, "steps": {"with a saddle": 88, "with no saddle on their lowest proposed path": 2}, "layers": 13}, "how_steps_are_given": "Each functional's list is the reaction energy and the barrier (electronic, in eV), and log10 of the rate constant per second at 200, 300 and 400 °C. All are for the bare face, and count from reactants that lie apart, so crowding changes them. A rate is the constant times each reactant's coverage, and a landing's is for one site at its dose's pressure. The bonds and the prefactor are rev-vdW-DF2's, and the prefactor goes with the electronic barrier at 300 °C. The lists of fastest steps rank only scissions, chosen transfers and desorption, and not additions or most other reverse steps, which may be faster.", "cycle": {"simulation": "rev-vdW-DF2's at 300 °C", "outcome": "self-limited growth", "its last cycle's balance for each Ru atom, to two figures, without traces but with side reactions, which an endless supply of gas can make huge": "Ru(C6H6)(chd)(g) + 15000 HCOOH(g) → Ru(s) + 0.26 chd(g) + 1.6 C6H6(g) + 14000 CO2(g) + 740 CO(g) + 14000 H2(g) + 740 H2O(g)", "route": "One closed route along that cycle's net flows, for one unit of Ru. Others run beside it, so its net reaction needn't be the balance.", "net": {"reaction": "Ru(C6H6)(chd)(g) + 12 HCOOH(g) → Ru(s) + 24 CO(g) + 19 H2(g)", "electronic energy, and free energy at 200, 300 and 400 °C with each gas at 1 bar, in eV": {"rev-vdW-DF2": [28.67, 3.64, -0.54, -4.74], "r²SCAN+rVV10": [31.23, 6.21, 2.03, -2.17], "optB88-vdW": [26.56, 1.54, -2.64, -6.84], "RPBE": [24.28, -0.74, -4.92, -9.12]}, "agreement": "The functionals disagree on the sign at 300 °C, where they differ by up to 6.95 eV, or 274% of its mean size.", "by_other_methods": {"about": "Enthalpy at 298 K, partly from measurement. The gases and the solid's free atoms are in each method, in Gaussians, with rev-vdW-DF2's vibrations. The atoms condense by their elements' measured enthalpies of sublimation (CRC Handbook, 2000), and a compound forms from its elements in rev-vdW-DF2. It has no spin–orbit coupling, whose lowering of a heavy atom would put deposition further downhill. No rate or simulation uses it. Against the tabulated enthalpies of 12 reductions of gaseous halides and oxides by H₂, the mean absolute error was 0.46 eV (20% of the mean size) in ωB97M-V, 0.55 (23%) in ωB97M(2) and 0.35 (15%) in CCSD(T). So ωB97M-V missed our pass mark (0.5 eV and 15%). On the 26 reactions by which the slabs' methods were checked, the mean absolute error was 0.72 eV (21% of the mean size) in ωB97M-V, 0.85 (25%) in ωB97M(2) and 0.32 (9.4%) in CCSD(T). On the 3 that burn ligands, the mean absolute error was 1.68 eV (2.7% of the mean size) in ωB97M-V, 1.68 (2.7%) in ωB97M(2) and 0.32 (2.1%) in CCSD(T) (on the 1 that gave a value). No scored case had Rh or Ir.", "enthalpy_at_25_°C_eV": {"CCSD(T)": 16.37, "ωB97M-V": 17.65, "ωB97M(2)": 17.7}}}, "doses": [{"dose": "Ru(C6H6)(chd)", "sum": "Ru(C6H6)(chd)(g) → Ru(s) + 4 CHCHC* + 3 H2(g)", "steps": [{"step": "Ru(C6H6)(chd)(g) → Ru(C6H6)(chd)*", "rev-vdW-DF2": [-4.08, 0.0, 3.7, 3.7, 3.6], "r²SCAN+rVV10": [-4.68, 0.0, 3.7, 3.7, 3.6], "optB88-vdW": [-3.79, 0.0, 3.7, 3.7, 3.6], "RPBE": [-1.02, 0.0, 3.7, 3.7, 3.6]}, {"step": "Ru(C6H6)(chd)* → Ru(chd)* + C6H6*", "note": "Its lowest proposed path had no saddle. Any further barrier is the height of a pose on that path over the lowest one.", "rev-vdW-DF2": [-1.95, 12.1, 12.4, 12.5], "r²SCAN+rVV10": [-2.04, 0.22, 11.1, 11.5, 11.8], "optB88-vdW": [-2.05, 0.0, 13.0, 13.1, 13.1], "RPBE": [-2.18, 0.0, 13.0, 13.1, 13.1], "log10_prefactor": 13.4}, {"step": "Ru(chd)* → Ru(cyclo[CH2CHCHCHCHCH])* + H*", "rev-vdW-DF2": [-0.43, 0.28, 10.6, 11.0, 11.3], "r²SCAN+rVV10": [-0.45, 0.31, 10.3, 10.7, 11.1], "optB88-vdW": [-0.43, 0.3, 10.3, 10.8, 11.1], "RPBE": [-0.41, 0.3, 10.4, 10.8, 11.1], "bonds_at_the_saddle": "C–H 1.40 Å", "log10_prefactor": 13.4}, {"step": "Ru(cyclo[CH2CHCHCHCHCH])* → Ru* + cyclo[CH2CHCHCHCHCH]*", "note": "Its top is the highest of several saddles.", "rev-vdW-DF2": [0.04, 1.11, 1.4, 3.4, 4.7], "r²SCAN+rVV10": [0.03, 1.23, 0.2, 2.4, 3.9], "optB88-vdW": [0.03, 1.13, 1.3, 3.3, 4.6], "RPBE": [0.06, 1.47, -2.4, 0.2, 2.1], "bonds_at_the_saddle": "Ru–C 3.00 Å", "log10_prefactor": 13.1}, {"step": "cyclo[CH2CHCHCHCHCH]* → C6H6* + H*", "rev-vdW-DF2": [-0.55, 0.32, 10.6, 10.9, 11.2], "r²SCAN+rVV10": [-0.59, 0.34, 10.3, 10.7, 11.0], "optB88-vdW": [-0.48, 0.42, 9.5, 10.0, 10.5], "RPBE": [-0.33, 0.55, 8.1, 8.9, 9.5], "bonds_at_the_saddle": "C–H 1.42 Å", "log10_prefactor": 13.7}, {"step": "C6H6* → cyclo[CCHCHCHCHCH]* + H*", "times": "2", "rev-vdW-DF2": [-0.25, 0.43, 9.5, 10.1, 10.5], "r²SCAN+rVV10": [-0.39, 0.34, 10.5, 10.9, 11.1], "optB88-vdW": [-0.13, 0.57, 8.1, 8.9, 9.4], "RPBE": [0.03, 0.72, 6.5, 7.5, 8.3], "bonds_at_the_saddle": "C–H 1.51 Å", "log10_prefactor": 13.9}, {"step": "cyclo[CCHCHCHCHCH]* → cyclo[CCCHCHCHCH]* + H*", "times": "2", "rev-vdW-DF2": [0.05, 0.77, 6.5, 7.7, 8.6], "r²SCAN+rVV10": [0.84, 5.8, 7.1, 8.1], "optB88-vdW": [0.07, 0.82, 6.0, 7.3, 8.2], "RPBE": [0.03, 0.81, 6.1, 7.4, 8.3], "bonds_at_the_saddle": "C–H 1.62 Å", "log10_prefactor": 14.5}, {"step": "cyclo[CCCHCHCHCH]* → CCHCHCHCHC*", "times": "2", "rev-vdW-DF2": [-0.65, 0.61, 7.7, 8.7, 9.5], "r²SCAN+rVV10": [-0.74, 0.55, 8.3, 9.2, 9.9], "optB88-vdW": [-0.6, 0.65, 7.2, 8.3, 9.1], "RPBE": [-0.6, 0.67, 7.0, 8.2, 9.0], "bonds_at_the_saddle": "C–C 1.91 Å", "log10_prefactor": 14.1}, {"step": "CCHCHCHCHC* → 2 CHCHC*", "times": "2", "rev-vdW-DF2": [-0.13, 0.71, 5.8, 7.1, 8.0], "r²SCAN+rVV10": [-0.26, 0.71, 5.8, 7.0, 7.9], "optB88-vdW": [-0.11, 0.74, 5.5, 6.8, 7.7], "RPBE": [-0.17, 0.74, 5.5, 6.8, 7.7], "bonds_at_the_saddle": "C–C 1.92 Å", "log10_prefactor": 13.3}, {"step": "2 H* → H2*, with no saddle by assumption", "times": "3", "note": "Many starts of H2* fell apart as they relaxed on the learned potential PET-MAD, so the simulation lets it split and rejoin with no saddle, beside any path that has one. DFT didn't test that.", "reaction_energy_eV": {"rev-vdW-DF2": 0.68, "r²SCAN+rVV10": 0.75, "optB88-vdW": 0.67, "RPBE": 0.64}}, {"step": "H2* → H2(g)", "times": "3", "rev-vdW-DF2": [0.61, 0.61, 7.9, 9.0, 9.7], "r²SCAN+rVV10": [0.76, 0.76, 6.3, 7.6, 8.5], "optB88-vdW": [0.55, 0.55, 8.5, 9.5, 10.1], "RPBE": [0.41, 0.41, 10.0, 10.7, 11.1], "log10_prefactor": 14.3}, {"step": "Ru* → Ru(s)", "reaction_energy_eV": {"rev-vdW-DF2": -0.42, "r²SCAN+rVV10": -0.42, "optB88-vdW": -0.39, "RPBE": -0.36}}]}, {"dose": "HCOOH", "sum": "12 HCOOH(g) + 4 CHCHC* → 24 CO(g) + 16 H2(g)", "steps": [{"step": "HCOOH(g) → HCOOH*", "times": "12", "rev-vdW-DF2": [-1.31, 0.0, 5.1, 5.0, 5.0], "r²SCAN+rVV10": [-1.6, 0.0, 5.1, 5.0, 5.0], "optB88-vdW": [-1.29, 0.0, 5.1, 5.0, 5.0], "RPBE": [-0.52, 0.0, 5.1, 5.0, 4.7]}, {"step": "CHCHC* → CHC* + CH*", "times": "4", "rev-vdW-DF2": [-0.38, 1.29, 0.1, 2.4, 4.0], "r²SCAN+rVV10": [-0.46, 1.35, -0.6, 1.8, 3.5], "optB88-vdW": [-0.26, 1.34, -0.5, 1.9, 3.6], "RPBE": [-0.27, 1.31, -0.1, 2.2, 3.8], "bonds_at_the_saddle": "C–C 1.75 Å", "log10_prefactor": 13.7}, {"step": "HCOOH* → COOH* + H*", "times": "12", "rev-vdW-DF2": [-0.53, 0.19, 11.6, 11.9, 12.1], "r²SCAN+rVV10": [-0.54, 0.24, 11.1, 11.5, 11.7], "optB88-vdW": [-0.53, 0.19, 11.6, 11.9, 12.1], "RPBE": [-0.65, 0.16, 12.0, 12.2, 12.4], "bonds_at_the_saddle": "C–H 1.14 Å", "log10_prefactor": 13.6}, {"step": "COOH* → CO* + OH*", "times": "12", "rev-vdW-DF2": [-1.21, 0.39, 9.8, 10.5, 10.9], "r²SCAN+rVV10": [-1.35, 0.42, 9.5, 10.2, 10.7], "optB88-vdW": [-1.16, 0.35, 10.2, 10.8, 11.2], "RPBE": [-0.84, 0.37, 10.0, 10.6, 11.1], "bonds_at_the_saddle": "C–O 1.62 Å", "log10_prefactor": 13.9}, {"step": "CHC* → C2* + H*", "times": "4", "rev-vdW-DF2": [-0.01, 0.74, 6.6, 7.8, 8.7], "r²SCAN+rVV10": [-0.11, 0.7, 7.0, 8.1, 8.9], "optB88-vdW": [0.04, 0.81, 5.8, 7.1, 8.1], "RPBE": [0.05, 0.81, 5.8, 7.1, 8.1], "bonds_at_the_saddle": "C–H 1.53 Å", "log10_prefactor": 14.3}, {"step": "CH* → C* + H*", "times": "4", "rev-vdW-DF2": [-0.01, 0.87, 5.1, 6.5, 7.5], "r²SCAN+rVV10": [-0.07, 0.88, 5.0, 6.5, 7.5], "optB88-vdW": [0.03, 0.93, 4.4, 6.0, 7.1], "RPBE": [0.01, 0.92, 4.6, 6.1, 7.2], "bonds_at_the_saddle": "C–H 1.57 Å", "log10_prefactor": 14.2}, {"step": "OH* → H* + O*", "times": "12", "rev-vdW-DF2": [-0.39, 0.87, 5.5, 6.8, 7.7], "r²SCAN+rVV10": [-0.43, 0.95, 4.7, 6.1, 7.1], "optB88-vdW": [-0.38, 0.94, 4.7, 6.1, 7.2], "RPBE": [-0.34, 1.01, 4.0, 5.6, 6.7], "bonds_at_the_saddle": "O–H 1.42 Å", "log10_prefactor": 14.4}, {"step": "C2* + O* → CCO*", "times": "4", "rev-vdW-DF2": [0.94, 2.08, -9.1, -5.3, -2.5], "r²SCAN+rVV10": [1.05, 2.27, -11.1, -6.9, -3.9], "optB88-vdW": [0.93, 2.06, -9.0, -5.1, -2.4], "RPBE": [0.85, 2.01, -8.4, -4.7, -2.0], "bonds_at_the_saddle": "C–O 1.93 Å", "log10_prefactor": 13.0}, {"step": "CCO* → CO* + C*", "times": "4", "rev-vdW-DF2": [-0.47, 0.57, 8.2, 9.2, 9.9], "r²SCAN+rVV10": [-0.55, 0.64, 7.4, 8.6, 9.4], "optB88-vdW": [-0.4, 0.54, 8.5, 9.5, 10.2], "RPBE": [-0.33, 0.44, 9.6, 10.4, 10.9], "bonds_at_the_saddle": "C–C 1.89 Å", "log10_prefactor": 14.2}, {"step": "C* + O* → CO*", "times": "8", "rev-vdW-DF2": [0.33, 1.22, -0.2, 2.0, 3.6], "r²SCAN+rVV10": [0.4, 1.34, -1.5, 1.0, 2.7], "optB88-vdW": [0.28, 1.19, 0.2, 2.4, 3.9], "RPBE": [0.35, 1.28, -0.9, 1.5, 3.2], "bonds_at_the_saddle": "C–O 1.93 Å", "log10_prefactor": 12.8}, {"step": "CO* → CO(g)", "times": "24", "rev-vdW-DF2": [2.17, 2.17, -6.0, -2.1, 0.7], "r²SCAN+rVV10": [2.4, 2.4, -8.5, -4.1, -1.1], "optB88-vdW": [2.03, 2.03, -4.6, -0.9, 1.7], "RPBE": [1.42, 1.42, 2.0, 4.5, 6.3], "log10_prefactor": 17.0}, {"step": "2 H* → H2*, with no saddle by assumption", "times": "16", "values": "as above"}, {"step": "H2* → H2(g)", "times": "16", "values": "as above"}]}]}, "competing_reactions": {"fastest_steps_of_each_reactant_and_ligand": {"Ru(C6H6)(chd)*": [{"step": "Ru(C6H6)(chd)* → Ru(chd)* + C6H6*", "values": "as above"}, {"step": "Ru(C6H6)(chd)* → Ru(cyclo[CCHCHCHCHCH])(chd)* + H*", "rev-vdW-DF2": [-1.94, 0.24, 11.7, 12.0, 12.2], "r²SCAN+rVV10": [-2.05, 0.24, 11.6, 11.9, 12.1], "optB88-vdW": [-1.95, 0.28, 11.2, 11.6, 11.8], "RPBE": [-1.9, 0.28, 11.2, 11.6, 11.8], "bonds_at_the_saddle": "C–H 1.56 Å", "log10_prefactor": 14.0}, {"step": "Ru(C6H6)(chd)* → Ru(C6H6)* + chd*", "note": "Its top is the highest of several saddles.", "rev-vdW-DF2": [-2.12, 0.35, 9.8, 10.3, 10.7], "r²SCAN+rVV10": [-2.17, 0.41, 9.0, 9.7, 10.2], "optB88-vdW": [-2.32, 0.22, 11.1, 11.4, 11.6], "RPBE": [-2.54, 0.39, 9.3, 10.0, 10.4], "bonds_at_the_saddle": "Ru–C 2.94 Å", "log10_prefactor": 13.3}, {"step": "Ru(C6H6)(chd)* → Ru(C6H6)(chd)(g)", "rev-vdW-DF2": [4.08, 4.08, -25.9, -18.1, -12.7], "r²SCAN+rVV10": [4.68, 4.68, -32.3, -23.5, -17.3], "optB88-vdW": [3.79, 3.79, -22.8, -15.6, -10.6], "RPBE": [1.02, 1.02, 6.6, 8.7, 10.1], "log10_prefactor": 17.7}], "HCOOH*": [{"step": "HCOOH* → COOH* + H*", "values": "as above"}, {"step": "HCOOH* → HCOO* + H*", "rev-vdW-DF2": [-1.26, 0.47, 10.9, 11.5, 11.9], "r²SCAN+rVV10": [-1.32, 0.6, 9.5, 10.3, 10.9], "optB88-vdW": [-1.31, 0.44, 11.3, 11.8, 12.2], "RPBE": [-1.34, 0.38, 11.8, 12.3, 12.6], "bonds_at_the_saddle": "O–H 1.39 Å", "log10_prefactor": 15.6}, {"step": "HCOOH* → HCO* + OH*", "rev-vdW-DF2": [-1.05, 0.44, 9.0, 9.8, 10.3], "r²SCAN+rVV10": [-1.16, 0.48, 8.6, 9.4, 10.0], "optB88-vdW": [-0.97, 0.39, 9.5, 10.2, 10.7], "RPBE": [-0.74, 0.43, 9.1, 9.9, 10.4], "bonds_at_the_saddle": "C–O 1.95 Å", "log10_prefactor": 13.6}, {"step": "HCOOH* → HCOOH(g)", "rev-vdW-DF2": [1.31, 1.31, 3.7, 6.0, 7.6], "r²SCAN+rVV10": [1.6, 1.6, 0.6, 3.4, 5.4], "optB88-vdW": [1.29, 1.29, 3.9, 6.2, 7.7], "RPBE": [0.52, 0.52, 12.0, 12.9, 13.1], "log10_prefactor": 17.5}], "chd*": [{"step": "chd* → cyclo[CH2CHCHCHCHCH]* + H*", "rev-vdW-DF2": [-0.41, 0.24, 11.3, 11.6, 11.7], "r²SCAN+rVV10": [-0.49, 0.23, 11.4, 11.6, 11.8], "optB88-vdW": [-0.36, 0.32, 10.4, 10.8, 11.1], "RPBE": [-0.31, 0.35, 10.1, 10.6, 10.9], "bonds_at_the_saddle": "C–H 1.44 Å", "log10_prefactor": 13.6}, {"step": "chd* → chd(g)", "rev-vdW-DF2": [3.05, 3.05, -14.5, -8.9, -5.0], "r²SCAN+rVV10": [3.44, 3.44, -18.6, -12.3, -7.9], "optB88-vdW": [2.97, 2.97, -13.6, -8.1, -4.4], "RPBE": [1.6, 1.6, 0.9, 3.8, 5.8], "log10_prefactor": 17.9}], "C6H6*": [{"step": "C6H6* → cyclo[CCHCHCHCHCH]* + H*", "values": "as above"}, {"step": "C6H6* → C6H6(g)", "rev-vdW-DF2": [2.53, 2.53, -10.4, -5.7, -2.5], "r²SCAN+rVV10": [2.88, 2.88, -14.1, -8.8, -5.1], "optB88-vdW": [2.37, 2.37, -8.6, -4.2, -1.2], "RPBE": [0.93, 0.93, 6.7, 8.4, 9.5], "log10_prefactor": 16.6}]}, "the_precursor_alone": {"about": "One dose and purge of the precursor on the clean face at 400 °C, in rev-vdW-DF2's simulation.", "gases_given_off_less_taken_up_per_nm2": {"C6H6(g)": 120, "H2(g)": 65, "Ru(C6H6)(chd)(g)": -63, "chd(g)": 6.6}, "left_on_each_nm2": {"C2*": 8.5, "CHCHC*": 0.096}, "one_of_its_routes": "Ru(C6H6)(chd)(g) → Ru(s) + 2 C6H6(g) + H2(g)", "steps": [{"step": "Ru(C6H6)(chd)(g) → Ru(C6H6)(chd)*", "values": "as above"}, {"step": "Ru(C6H6)(chd)* → Ru(chd)* + C6H6*", "values": "as above"}, {"step": "Ru(chd)* → Ru(cyclo[CH2CHCHCHCHCH])* + H*", "values": "as above"}, {"step": "Ru(cyclo[CH2CHCHCHCHCH])* → Ru* + cyclo[CH2CHCHCHCHCH]*", "values": "as above"}, {"step": "cyclo[CH2CHCHCHCHCH]* → C6H6* + H*", "values": "as above"}, {"step": "C6H6* → C6H6(g)", "times": "2", "values": "as above"}, {"step": "2 H* → H2*, with no saddle by assumption", "values": "as above"}, {"step": "H2* → H2(g)", "values": "as above"}, {"step": "Ru* → Ru(s)", "values": "as above"}]}, "by_thermodynamics": {"about": "Each reactant's most favourable overall reaction by itself or with the film, whatever its rate, among the calculated solids and this network's gases, by rev-vdW-DF2's free energy at 300 °C.", "Ru(C6H6)(chd)": {"reaction": "Ru(C6H6)(chd)(g) → Ru(s) + 17/2 C(s) + 7/2 CH4(g)", "electronic energy, and free energy at 200, 300 and 400 °C with each gas at 1 bar, in eV": {"rev-vdW-DF2": [-5.39, -7.0, -7.3, -7.58], "r²SCAN+rVV10": [-5.57, -7.17, -7.47, -7.75], "optB88-vdW": [-5.54, -7.15, -7.45, -7.73], "RPBE": [-4.44, -6.05, -6.35, -6.63]}, "agreement": "The functionals agree on the sign at 300 °C, where they differ by up to 1.12 eV, or 16% of its mean size."}, "HCOOH": {"reaction": "HCOOH(g) → 3/4 CO2(g) + 1/4 CH4(g) + 1/2 H2O(g)", "electronic energy, and free energy at 200, 300 and 400 °C with each gas at 1 bar, in eV": {"rev-vdW-DF2": [-0.48, -0.78, -0.84, -0.9], "r²SCAN+rVV10": [-0.51, -0.81, -0.87, -0.93], "optB88-vdW": [-0.5, -0.8, -0.86, -0.92], "RPBE": [-0.62, -0.92, -0.98, -1.04]}, "agreement": "The functionals agree on the sign at 300 °C, where they differ by up to 0.14 eV, or 16% of its mean size."}}, "decomposition_in_the_gas": {"method": "Single points in Gaussian bases in our DFT code, on PBE0-D3(BJ) structures, for the single steps that a search with the learned potential OrbMol-v2 found likeliest. Saddles have transition-state theory's rates, and bonds that break without one a ceiling, from rejoining at every collision. The rates are for 10 Pa of the vapour in 100 Pa of N2, and are forward ones alone, so less is lost where the products rejoin. Surfaces, chains and routes of several steps aren't counted, and can be far faster. Against 5 measured rates of silanes' and aluminium alkyls' eliminations at high pressure, the rates were off by a mean factor of 18.1 in ωB97M-V, 19.8 in PBE0-D3(BJ) and 86.0 in r²SCAN-D4. As free-energy barriers, in ωB97M-V, 8 differences between them of over 0.2 eV (0.68 on average) were 29% off, and 100% had the right sign. So ωB97M-V missed our pass mark (tenfold, with differences under 50% off and 85% right in sign). No transition metal's rate was checked, nor the slowing at low pressure. These rates aren't in the simulation.", "Ru(C6H6)(chd)": {"fastest_at_400_°C": "Ru(C6H6)(chd) → Ru(chd) + C6H6", "doubts": ["A cyclic diene can pass its hydrogens to the metal and on to another ligand, or lose them as H2, in several steps, which the total lacks.", "Some of these results are doubtful; see the notes after them."], "log10 of a ceiling on the calculated channels' forward rate per second at 200, 300 and 400 °C": {"ωB97M-V": [-14.0, -8.3, -4.3], "PBE0-D3(BJ)": [-14.0, -8.3, -4.3], "r²SCAN-D4": [-15.0, -9.1, -5.0], "ωB97M(2)": [-20.2, -13.4, -8.6], "CCSD(T)": [-17.6, -11.3, -6.8]}, "notes_on_the_results": {"doubts": ["ωB97M-V's energy of Ru(C6H6)(chd) → Ru(chd) + C6H6 is 33 kJ/mol below CCSD(T)'s 338 (both electronic), so the main value is unsure.", "The energy of Ru(C6H6)(chd) → Ru(chd) + C6H6 by ωB97M(2) lies 47 kJ/mol outside the other functionals' 305 to 314 (all electronic). Either side may be wrong."]}}, "HCOOH": {"fastest_at_400_°C": "HCOOH → H2O + CO", "log10 of the calculated channels' forward rate per second at 200, 300 and 400 °C": {"ωB97M-V": [-18.4, -13.1, -9.4], "PBE0-D3(BJ)": [-18.0, -12.8, -9.1], "r²SCAN-D4": [-16.7, -11.7, -8.2], "ωB97M(2)": [-18.3, -13.0, -9.3], "CCSD(T)": [-18.4, -13.1, -9.3]}}}}, "simulated_growth": {"about": "Simulated every 25 °C. Growth is the metal's atoms a nm² in the last cycle, and counts from 0.15. It's unlimited, as in chemical vapour deposition, if it's over 30 or if a dose of the precursor by itself still deposits over a quarter as much after 200 to 1,900 s of it, on the shared steps, which lack any traps or routes that this cycle's add. That deposit may then still be changing, by tenfold or more. What one reactant deposits otherwise is named at about that share, and etching is a net loss of the metal. Such rates assume an endless supply of gas. Self-limited growth needn't be saturated, since the cycle may clear the residues that stop a reactant by itself. A window is where growth is self-limited, the metal's share of the deposit is within 9 at.% of the film's, the precursor doesn't go on depositing with its residues, and no foreign solid is named. One is named only if it's favoured at the end of every dose (in unlimited growth, of the precursor's), among the elements and the incomplete set of compounds, nearly all binary, that were calculated. The face also has to hold over one atom a nm² of each of its foreign elements, even if only in whole ligands, so a solid may be favoured within a window too. Of several, the one that gains most for each of its atoms is named, though another may be more stable. Where the cycles swing, and no solid passes that test in all of them, one that passes it in over half of them is named. Wherever growth passed those tests as self-limited, up to five cycles were also run with the precursor's dose 100 times as long, and likewise with that of any co-reactant with Al or Zn. The precursor's part of a deposit is its metal, and that co-reactant's is all the rest. Unless that part was then under 4.5 atoms a nm², or under 7.5 times the usual growth, whole runs followed with the dose 10 and 100 times as long, and one that swings gives its mean. A rise from one length to the next is steep if each usual dose's length adds over 0.15 atoms a nm², and over a quarter of the usual growth. Growth doesn't count as self-limited where that part passes 45 atoms a nm² (80 for the precursor on a metal, with a co-reactant of Si or B, or with one of Al or Zn where the precursor alone deposits under 0.15) with or after a steep rise, even if it then levels off. Where the hundredfold dose gave under 45, but over 13.5 and over 22.5 times the usual growth, a dose 1,000 times as long was run too, which counts only if its own rise is steep. All those runs start from the clean face, which a longer dose can poison sooner, so a rise can be missed. The amounts are given up to 400 °C, and not for the further runs. All four functionals put every checked deposition from a halide, a carbonyl or RuO4 too far uphill, by about half of its enthalpy's mean size, so a lack of growth, or etching, may be false even where they agree.", "doubt": "At 250 °C in RPBE the deposit rises in step with the precursor's dose, though the precursor alone deposits almost nothing. That run has only the shared steps, and may crowd the precursor's own O, N or Si differently, so either result may be false. In the model all sites are alike, and each fragment and top has the best place that was found, so on this face every site can act as the step's edge, and the terraces have no paths of their own. As the precursor lands, a ligand already lets go of much of its hold on the metal, so its binding includes that, and its first barriers aren't those of the whole molecule. Whether a search finds such a form is partly chance, and can make similar precursors' binding differ by over 2 eV. The precursor's carbon has no sink in the model's main runs, so any that stays shuts the face, and limits the growth by assumption. A lack of deposition by the precursor alone, or a window's upper end, is therefore no sign that it's stable. In the other limit, if its carbon can also become graphite with no barrier, which may be too easy, the precursor alone first goes on depositing at 300 °C in rev-vdW-DF2. Only bare C atoms and chains become graphite, so any other fragments can jam the face, and delay that by over 100 K. Growth counts as self-limited at 475 to 650 °C in rev-vdW-DF2; 500 to 650 °C in r²SCAN+rVV10; 425 to 650 °C in optB88-vdW; 650 °C in RPBE, though it's unlimited at a lower temperature. Only thresholds tell the two apart, so it may still rise in step with the dose. Growth counts as self-limited at 300 °C in RPBE, but may not be saturated, since at up to 100 K less the deposit rises steeply with a longer dose. At 275 °C in rev-vdW-DF2; 275 °C in optB88-vdW the cycles don't settle, but swing, and their mean is given. Such swings need the model's uniform layer, and may not be real.", "rev-vdW-DF2": {"outcomes": {"50 °C": "no growth of Ru, with solid C favoured", "75 to 100 °C": "no growth of Ru", "125 to 175 °C": "no growth of Ru, with solid C favoured", "200 to 250 °C": "no growth of Ru", "275 °C": "self-limited growth, with solid C favoured", "300 °C": "self-limited growth", "325 to 450 °C": "unlimited growth, with solid C favoured", "475 to 650 °C": "self-limited growth"}, "°C": [100, 150, 200, 250, 300, 350, 400], "Ru in a cycle": [0, 0, 0, 0, 11, 84, 67], "Ru from the precursor alone, with no sink for its carbon": [0, 0, 0, 0, 0, 0, 0], "Ru from the precursor alone, if its residues can form solids, and its carbon graphite, with no barrier": [0, 0, 0, 0, 1.0, 81, 66], "earlier_cycles_that_did_grow_where_the_last_doesn't,_if_ten_or_more": {"75 °C": 10}, "where_the_layer_swings_from_cycle_to_cycle_so_that_the_last_ones'_mean_is_given": "275 °C", "C left in broken ligands by its first dose": [12, 17, 17, 17, 17, 17, 17], "at_250_°C_where_the_cycles_give_no_growth": {"left_on_each_nm2": {"O*": 8.2, "CHCHC*": 5.6}, "most_limiting_step": "CHCHC* → CHC* + CH*, in the dose and purge of HCOOH. Its barrier on the bare face is 1.29 eV. Made ten times faster both ways, it raises the growth a few cycles later from 0.0025 to 0.015, the most of 23 tried that pile up no residue. Over the last 20 of 200 more cycles the mean growth is 0.44 with that haste, and 0.0025 without."}}, "r²SCAN+rVV10": {"outcomes": {"50 °C": "no growth of Ru, with solid C favoured", "75 °C": "self-limited growth, with solid C favoured", "100 to 300 °C": "no growth of Ru", "325 to 375 °C": "self-limited growth", "400 to 475 °C": "unlimited growth, with solid C favoured", "500 to 650 °C": "self-limited growth"}, "°C": [100, 150, 200, 250, 300, 350, 400], "Ru in a cycle": [0, 0, 0, 0, 0.0053, 7.8, 41], "Ru from the precursor alone, with no sink for its carbon": [0, 0, 0, 0, 0, 0, 0], "Ru from the precursor alone, if its residues can form solids, and its carbon graphite, with no barrier": [0, 0, 0, 0, 0, 0.58, 42], "still_changing_in_the_last_cycle": "75 °C", "earlier_cycles_that_did_grow_where_the_last_doesn't,_if_ten_or_more": {"100 °C": 19}, "C left in broken ligands by its first dose": [9.8, 16, 17, 17, 17, 17, 17], "at_50_°C_where_the_cycles_give_no_growth": {"left_on_each_nm2": {"H*": 12, "O*": 8.9, "CO*": 8.9, "OH*": 1.4}, "most_limiting_step": "CO* → CO(g), in the dose and purge of Ru(C6H6)(chd). Its barrier on the bare face is 2.40 eV. Made ten times faster both ways, it raises the growth a few cycles later from 0.029 to 0.12, the most of 23 tried that pile up no residue. Over the last 20 of 200 more cycles the mean growth is 0.18 with that haste, and 0.03 without."}}, "optB88-vdW": {"outcomes": {"50 to 250 °C": "no growth of Ru", "275 to 325 °C": "self-limited growth", "350 to 375 °C": "unlimited growth", "400 °C": "unlimited growth, with solid C favoured", "425 to 650 °C": "self-limited growth"}, "°C": [100, 150, 200, 250, 300, 350, 400], "Ru in a cycle": [0, 0, 0, 0, 8.2, 52, 30], "Ru from the precursor alone, with no sink for its carbon": [0, 0, 0, 0, 0, 0, 0], "Ru from the precursor alone, if its residues can form solids, and its carbon graphite, with no barrier": [0, 0, 0, 0, 0.17, 51, 31], "earlier_cycles_that_did_grow_where_the_last_doesn't,_if_ten_or_more": {"50 °C": 11}, "where_the_layer_swings_from_cycle_to_cycle_so_that_the_last_ones'_mean_is_given": "275 °C", "C left in broken ligands by its first dose": [11, 17, 17, 17, 17, 17, 17], "at_250_°C_where_the_cycles_give_no_growth": {"left_on_each_nm2": {"O*": 11, "CHCHC*": 5.6}, "most_limiting_step": "Ru(C6H6)* → Ru* + C6H6*, in the dose and purge of Ru(C6H6)(chd). Its barrier on the bare face is 0.87 eV. Made ten times faster both ways, it raises the growth a few cycles later from 0.0012 to 0.0046, the most of 25 tried that pile up no residue. Over the last 20 of 200 more cycles the mean growth is 0.0046 with that haste, and 0.0012 without. It makes a bare adatom, which real growth may not need."}}, "RPBE": {"outcomes": {"50 to 75 °C": "no growth of Ru, with solid C favoured", "100 °C": "no growth of Ru", "125 to 225 °C": "self-limited growth", "250 to 275 °C": "growth; the deposit rises steeply with a longer dose of Ru(C6H6)(chd), to several layers", "300 °C": "self-limited growth", "325 to 375 °C": "unlimited growth", "400 to 625 °C": "unlimited growth, with solid C favoured", "650 °C": "self-limited growth"}, "°C": [100, 150, 200, 250, 300, 350, 400], "Ru in a cycle": [0.072, 1.6, 2.4, 4.7, 24, 80, 73], "Ru from the precursor alone, with no sink for its carbon": [0, 0.01, 0.1, 0, 0, 0, 0], "Ru from the precursor alone, if its residues can form solids, and its carbon graphite, with no barrier": [0, 0.01, 3.9, 23, 94, 120], "atoms a nm² in a cycle with longer doses of Ru(C6H6)(chd)": {"225 °C": {"times as long": [1, 10, 100], "Ru": [3.0, 7.9, 54]}, "250 °C": {"times as long": [1, 10, 100], "Ru": [4.7, 25, 190]}, "275 °C": {"times as long": [1, 10, 100], "Ru": [9.7, 52, 180]}}, "C left in broken ligands by its first dose": [1.5, 1.9, 1.4, 1.4, 4.8, 11, 12], "at_100_°C_where_the_cycles_give_no_growth": {"left_on_each_nm2": {"O*": 10, "Ru(cyclo[CH2CHCHCHCHCH])*": 2.2, "CHCHC*": 0.55, "H*": 0.27}, "most_limiting_step": "Ru(chd)* → Ru* + chd*, in the dose and purge of HCOOH. Its barrier on the bare face is 0.56 eV. Made ten times faster both ways, it raises the growth a few cycles later from 0.072 to 1.3, the most of 19 tried that pile up no residue. Over the last 20 of 200 more cycles the mean growth is 1.2 with that haste, and 0.069 without. It makes a bare adatom, which real growth may not need."}}, "rev-vdW-DF2, if every adsorbate crowds every other": {"50 to 200 °C": "no growth of Ru", "225 to 325 °C": "no growth of Ru, with solid C favoured", "350 to 400 °C": "self-limited growth", "425 to 550 °C": "unlimited growth, with solid C favoured", "575 to 650 °C": "self-limited growth"}}, "one_simulated_cycle": {"about": "Cycle 50 of rev-vdW-DF2's simulation at 300 °C, on each nm². Only the largest amounts are given.", "doses": [{"dose": "Ru(C6H6)(chd)", "gases_given_off_less_taken_up": {"C6H6(g)": 17, "Ru(C6H6)(chd)(g)": -11, "H2(g)": 9.8, "chd(g)": 2.8, "CO(g)": 0.42}, "left_after_its_purge": {"C2*": 3.7, "CHCHC*": 3.3, "O*": 2.5}}, {"dose": "HCOOH", "gases_given_off_less_taken_up": {"HCOOH(g)": -160000, "H2(g)": 150000, "CO2(g)": 150000, "CO(g)": 8100, "H2O(g)": 8100}, "left_after_its_purge": {"C2*": 3.6, "O*": 2.9, "C*": 0.42}}]}, "simulated_window_up_to_400_°C": {"rev-vdW-DF2": "300 °C", "r²SCAN+rVV10": "325 to 375 °C", "optB88-vdW": "275 to 325 °C", "RPBE": "125 to 225 and 300 °C", "agreement": "All have one, but no temperature is in all of them.", "rev-vdW-DF2, if every adsorbate crowds every other": "350 to 400 °C", "what the precursor's own deposition leaves of each window if its carbon can also become graphite with no barrier": {"rev-vdW-DF2": "300 °C", "r²SCAN+rVV10": "325 to 350 °C", "optB88-vdW": "275 to 300 °C", "RPBE": "125 to 225 °C"}, "caveat": "Within rev-vdW-DF2's window, a long dose of the precursor by itself favours solid C. It might go on decomposing on that solid, which the model can't show, so a real window may end far lower.", "solids_within_a_cycle": "At 300 °C rev-vdW-DF2 favours solid C after Ru(C6H6)(chd), by 0.41 eV an atom. The model keeps such atoms on top, for another dose to remove, so a real film may be less pure, or that solid.", "self-limited growth, without the window's other conditions": {"rev-vdW-DF2": "275 to 300 °C", "r²SCAN+rVV10": "75 and 325 to 375 °C", "optB88-vdW": "275 to 325 °C", "RPBE": "125 to 225 and 300 °C"}}}